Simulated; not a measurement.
{"formula": "Zr6C5", "space_group": "C2/c", "property": "orbital make-up of the electronic states", "method": {"name": "r²SCAN, with Löwdin's projections of the states", "program": "our DFT code", "known_error": "In our tests on 61 crystals, our DFT code and VASP agreed within 0.05 eV on a centre and 1 point on a share nine times in ten, but another choice of orbitals often changes a share by 10 to 60% of itself, and typically moves a centre by 0.1 eV, or by 0.3 for an early metal's d and 0.7 for a metal's p."}, "notes": ["Our DFT code projects the states on free atoms' orbitals, made orthogonal by Löwdin's method, and our own script averages over energy, so counts and shares are approximate.", "A shell's centre is the mean energy of the middle 80% of its filled states, over all its element's atoms, and its marks are the means around their 10% and 90% points. Its count includes its share of the bonds, so a formally empty shell has one too.", "Energies are from the Fermi level, and states are counted down to −17 eV. A shell may have gaps between its marks, so its centre is a mean and needn't be a level. Weight in a distant band can pull a mark far out, and the centre too.", "Densities of states are of both spins, and are converged to about 5%, except beside narrow peaks and in dips. Those at the Fermi level are averaged over about 0.1 eV, so beside a steep edge they take in its tail.", "The rest of the states lies in shells that aren't named, such as most elements' outer s, or in no orbital, as between the atoms. Most metals' empty p shells aren't projected on, so their neighbours' counts and shares take in part of that weight."], "values": {"filled_shells": {"Zr 4d": {"electrons_per_atom": 2.8, "centre_eV": null, "lower_mark_eV": null, "upper_mark_eV": -0.8}, "C 2p": {"electrons_per_atom": 3.3, "centre_eV": -2.84, "lower_mark_eV": -4.4, "upper_mark_eV": -1.7}}, "states_at_the_fermi_level_per_eV_per_atom": 0.26, "mean_states_per_eV_per_atom_in_ranges_from_the_fermi_level": {"−1.5 to 0 eV": 0.28, "−0.3 to 0 eV": 0.21, "0 to 0.3 eV": 0.28, "0 to 1.5 eV": 0.28}, "shares_at_the_fermi_level_percent": {"Zr 4d": 77, "C 2p": 18, "the rest": 5}, "states_at_the_fermi_level_per_eV_per_atom_of_its_element": {"Zr 4d": 0.36, "C 2p": 0.1}}, "structure": {"cell": {"a": 5.778, "b": 10.017, "c": 11.072, "beta": 100.09}, "sites": [["Zr", "8f", 0.1092, 0.0838, 0.123], ["Zr", "8f", 0.1303, 0.4092, 0.1187], ["Zr", "8f", 0.1319, 0.2417, 0.6232], ["C", "4c", 0.25, 0.25, 0], ["C", "4e", 0, 0.2501, 0.25], ["C", "4e", 0, 0.9168, 0.25], ["C", "8f", 0.2474, 0.0841, 0.5001]], "relaxed_in": "r²SCAN", "starting_structure": "a calculated one from the Open Quantum Materials Database"}, "ground_state": {"method": "r²SCAN", "program": "our DFT code", "energy_above_hull_meV_per_atom": 0, "magnetic_order": "none"}, "notes_on_the_results": {"notes": ["Part of Zr 4d lies far down, among the s bands, which pull its lower mark down to −8.4 eV, and can pull its centre too, which comes out at −2.96 eV, so neither is given as a value.", "Within 1.5 eV of the Fermi level the density of states, per eV and atom and averaged over about 0.1 eV, is highest (0.56) at −0.75 eV. It stays above half of that from −1.03 to −0.58 eV. Within 1.5 eV of the Fermi level it is lowest (0.11) at −1.20 eV."]}, "run_times": {"this_property": ["Our DFT code, r²SCAN single point with density of states (22 atoms, 196 k-points, 1,014-point k-mesh for the density of states): 68 s on 16 vCPUs (AMD EPYC)."]}}